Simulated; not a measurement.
{"formula": "Ce3MnGaS7", "space_group": "P6_3", "property": "a calculation that gave no result", "of": {"calculation": "harmonic phonons", "settings": {"functional": "r2SCAN", "listed": true}}, "method": {"name": "harmonic phonons, for the crystal as relaxed in r²SCAN", "program": "dft"}, "notes": ["The remaining notes are on the crystal's structure and ground state.", "r²SCAN leaves the 4f electron of trivalent Ce at the Fermi level, which can make an insulator a metal. A partly filled 4f shell has several states in r²SCAN, and a calculation can end in one that is up to 0.1 eV per atom above the lowest.", "r²SCAN can choose the wrong magnetic order, or give one to a crystal that really has none."], "caution": "The crystal's structure or ground state is in some doubt; see the notes after the results.", "structure": {"cell": {"a": 10.128, "c": 6.079}, "sites": [["Ce", "6c", 0.1438, 0.3755, 0], ["Mn", "2a", 0, 0, 0.2903], ["Ga", "2b", "1/3", "2/3", 0.4186], ["S", "2b", "1/3", "2/3", 0.7872], ["S", "6c", 0.0923, 0.2356, 0.5495], ["S", "6c", 0.0974, 0.5788, 0.2696]], "relaxed_in": "r²SCAN", "starting_structure": "a calculated one from the Open Quantum Materials Database"}, "ground_state": {"method": "r²SCAN", "program": "dft", "energy_above_hull_meV_per_atom": 0, "magnetic_order": "antiferromagnetic", "kind_of_order_is_decided_in_this_method": false}, "notes_on_the_results": {"notes": ["It was stopped before it finished.", "The remaining notes are on the crystal's structure and ground state.", "The magnetic order is undecided, since the lowest states are too close to rank with confidence.", "Beside the open 4f shell of trivalent Ce, the gap in r²SCAN usually opens at the 4f levels, and one of this size was typically a third of HSE06's in our tests."]}, "run_times": {"this_calculation": ["r²SCAN single point, with its SCF unconverged, 141 runs (spin-polarised): from 13 min (24 atoms, 128 k-points) to 2.4 h (48 atoms, 64 k-points) on 16 vCPUs (AMD EPYC), summing to 160 h.", "r²SCAN single point (24 atoms, 128 k-points, spin-polarised): 14 min on 16 vCPUs (AMD EPYC).", "r²SCAN single point, 2 runs (24 atoms, 128 k-points, spin-polarised): 22 to 90 min each on 32 vCPUs.", "PBEsol+U single point, with its SCF unconverged (24 atoms, 36 k-points, spin-polarised): 9.2 min on 4 vCPUs (AMD EPYC).", "Together these used 2622 vCPU-hours."]}}